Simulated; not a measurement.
{"formula": "NiRhSn2", "space_group": "Pmc2_1", "property": "optical response and colour of a metal", "method": {"name": "r²SCAN", "program": "dft", "known_error": "In our tests on 21 metals, its reflectance near 633 nm missed the measured one by 4 percentage points in the median, but by 19 to 28 in copper, TiN and AuAl₂, and in an earlier test by 38 in VN."}, "notes": ["The spectrum is that of independent particles, without local fields or spin–orbit coupling. The free electrons' damping isn't calculated, but taken as 0.1 eV. The transitions between bands are smeared by 0.1 eV, and their lifetimes, which would smooth peaks and dips, are left out.", "A reflectance is a flat surface's at normal incidence, and the colour is that of its mirror reflection in daylight. They and ε are means over polarisations. The film is free-standing and has that mean ε, and the sunlight is AM1.5G. The sphere is far smaller than the wavelength, and a value for a range is a mean over photon energy.", "The lowest plasmon is taken as the first energy at which ε₁ rises through zero with an ε₂ under 2, or under 5 if that zero is sharp. The strongest peak of energy loss can lie far higher. Over 8 eV ε₁ often grazes zero, so the plasmon can be many eV wide, and another zero could have counted. Its energy hasn't been tested against measurement."], "caution": "The crystal's structure or ground state is in some doubt; see the notes after the results.", "values": {"unscreened_plasma_energy_of_free_electrons_eV": 4.04, "least_unscreened_plasma_energy_over_polarisations_eV": 3.1, "polarisation_of_plasmon_and_onset": "along a", "lowest_plasmon_eV": 15.52, "interband_onset_eV": null, "reflectance_percent": {"450 nm": 49, "550 nm": 52, "633 nm": 56, "650 nm": 57}, "permittivity_at_633_nm": {"ε1": -0.91, "ε2": 18}, "interband_ε2": {"0.5 eV": 39, "0.75 eV": 43, "1 eV": 35, "1.25 eV": 29, "1.5 eV": 24, "2 eV": 17, "3 eV": 17, "5 eV": 10}, "plasmonic_quality_−ε1/ε2_at_633_nm": 0.05, "colour_CIELAB": {"L*": 77, "a*": 2, "b*": 3, "C*": 4}, "sunlight_absorbed_by_an_opaque_piece_percent": 44, "daylight_through_a_10_nm_film_percent": 27, "width_of_hyperbolic_range_eV": 0.0, "absorption_of_a_small_sphere_in_water_um2_per_um3": {"400 to 700 nm": 14, "700 to 1350 nm": 4.4}, "mean_interband_ε2_from_800_to_2500_nm": 34}, "structure": {"cell": {"a": 3.86, "b": 6.378, "c": 5.755}, "sites": [["Ni", "2a", 0, 0.047, 0], ["Rh", "2b", 0.5, 0.4555, 0.0163], ["Sn", "2a", 0, 0.3328, 0.3076], ["Sn", "2b", 0.5, 0.1516, 0.7104]], "relaxed_in": "r²SCAN", "starting_structure": "a calculated one from the Open Quantum Materials Database"}, "ground_state": {"method": "r²SCAN", "program": "dft", "energy_above_hull_meV_per_atom": 46, "magnetic_order": "none"}, "notes_on_the_results": {"notes": ["The free electrons' plasma energy is 4.04 eV (4.9 along a, 3.9 along b and 3.1 along c). The plasmon is given for light polarised along a, where the crystal conducts best. That polarisation's ε₁ first rises through zero at 2.63 eV, but with an ε₂ of 13 that is too damped to count as a plasmon. The lowest zero that is sharp, or has little loss, is the plasmon at 15.52 eV.", "For light polarised along a, the ε₂ of the transitions between bands is already over 1 at 0.3 eV, the lowest energy that is looked at, so no onset is given. A clear window, in which it stays under 1 just above the plasmon, is looked for only where the plasmon lies under 5 eV.", "At 633 nm, by axis, ε is −6.3 + 17i along a, −8.5 + 21i along b and 12 + 16i along c. Depending on the polarisation, it reflects 60% along a, 63% along b and 45% along c, a contrast of 19 points by the unrounded values.", "The absorption of a small sphere of it in water has no strong, clear peak between 0.5 and 5 eV, but rises to 54 μm² per μm³ by 5 eV. The sphere's plasmon needs ε₁ near −3.5 and a small ε₂.", "From 0.53 eV to 2.62 eV, ε₁ is negative for one polarisation and positive for another, and that is the widest of several such stretches. But to count as hyperbolic it has to be larger in size than ε₂ in both, and no such range is 0.05 eV wide. Within that stretch it comes nearest at 1.72 eV, where ε is −11 + 22i along a, −4.7 + 34i along b and 12 + 17i along c.", "The remaining notes are on the crystal's structure and ground state.", "Another structure of this formula, one from Alexandria in space group Pnnm, lies 26 meV per atom below the crystal."]}, "run_times": {"this_property": ["r²SCAN single point with independent-particle optics (8 atoms, 400 k-points, 200-point k-mesh for the optics, 127 bands, k·p interpolation between the k-points): 2.4 min on 4 vCPUs (Intel Xeon)."]}}